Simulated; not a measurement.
{"formula": "Mg2InTaN4", "space_group": "I-42m", "property": "spin–orbit splittings at the band edges", "method": {"name": "r²SCAN with spin–orbit coupling", "program": "dft", "known_error": "In our tests on 11 semiconductors with no atom heavier than tellurium, r²SCAN's split-off energies were typically 5% under the measured ones (in Carrier and Wei, arXiv:cond-mat/0403409), while its gaps are usually too narrow, and its spin splittings have had only one test against measurement (Sakano et al., arXiv:1205.3005)."}, "notes": ["The bands, and so the gap, were made self-consistent with spin–orbit coupling, with no atom moved.", "Coordinates of k are in the reciprocal axes of the conventional cell.", "The remaining notes are on the crystal's structure and ground state.", "The gap in r²SCAN is typically 20 to 30% too narrow, by our tests."], "values": {"r²SCAN_gap_without_the_coupling_eV": 2.43, "r²SCAN_gap_with_the_coupling_eV": 2.44, "valence_top_at": "zone-boundary point k = (0.5, 0.5, 0)", "conduction_bottom_at": "near k = (0.01, 0, 0.17)", "valence_spin_splitting_meV": 0, "valence_spin_splitting_coefficient_α_eV_Å": "under 0.05", "conduction_spin_splitting_meV": 4}, "structure": {"cell": {"a": 4.803, "c": 9.515}, "sites": [["Mg", "4d", 0, 0.5, 0.25], ["In", "2a", 0, 0, 0], ["Ta", "2b", 0, 0, 0.5], ["N", "8i", 0.2306, 0.2306, 0.3781]], "relaxed_in": "r²SCAN", "starting_structure": "a calculated one from the Alexandria database"}, "ground_state": {"method": "r²SCAN", "program": "dft", "energy_above_hull_meV_per_atom": 66, "magnetic_order": "none"}, "notes_on_the_results": {"notes": ["Without the coupling, neither edge is a threefold level that lies clear of the other bands, so no split-off energy is given.", "Spins at the valence edge: the band's two branches lie within 1 meV of each other. Near the zone-boundary point k = (0.5, 0.5, 0) they have no splitting that is linear in k, or one with a coefficient under 0.05 eV Å.", "Spins at the conduction edge: the band's two branches lie 3.7 meV apart. The edge lies 0.111 Å⁻¹ from Γ, where time reversal makes them meet, and 4.4 meV lower than the band there. That is more than the splitting, so the edge has been moved by something else, and no linear coefficient describes it. Close to Γ the band's branches part by 2αk, with α of 0.18 eV Å across [0 0 1] and next to nothing along it, which doesn't count as the edge's."]}, "run_times": {"this_property": ["r²SCAN+SOC single point with band energies (8 atoms, 75 k-points, with a search for the band edges over many further k-points): 11 s on 16 vCPUs (AMD EPYC)."]}}